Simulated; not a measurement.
{"formula": "HfRh4Ga3", "space_group": "P4/mmm", "property": "orbital make-up of the electronic states", "method": {"name": "r²SCAN, with Löwdin's projections of the states", "program": "our DFT code", "known_error": "In our tests on 61 crystals, our DFT code and VASP agreed within 0.05 eV on a centre and 1 point on a share nine times in ten, but another choice of orbitals often changes a share by 10 to 60% of itself, and typically moves a centre by 0.1 eV, or by 0.3 for an early metal's d and 0.7 for a metal's p."}, "notes": ["Our DFT code projects the states on free atoms' orbitals, made orthogonal by Löwdin's method, and our own script averages over energy, so counts and shares are approximate.", "A shell's centre is the mean energy of the middle 80% of its filled states, over all its element's atoms, and its marks are the means around their 10% and 90% points. Its count includes its share of the bonds, so a formally empty shell has one too.", "Energies are from the Fermi level, and states are counted down to −12 eV, or −17 for Hf 5d, Ga 4s and Ga 4p. A shell may have gaps between its marks, so its centre is a mean and needn't be a level. Weight in a distant band can pull a mark far out, and the centre too.", "Densities of states are of both spins, and are converged to about 5%, except beside narrow peaks and in dips. Those at the Fermi level are averaged over about 0.1 eV, so beside a steep edge they take in its tail.", "The rest of the states lies in shells that aren't named, such as most elements' outer s, or in no orbital, as between the atoms. Most metals' empty p shells aren't projected on, so their neighbours' counts and shares take in part of that weight.", "These states are calculated without spin–orbit coupling, which would split Hf 5d."], "values": {"filled_shells": {"Hf 5d": {"electrons_per_atom": 2.8, "centre_eV": -3.8, "lower_mark_eV": -6.9, "upper_mark_eV": -1.4}, "Rh 4d": {"electrons_per_atom": 8.4, "centre_eV": -3.26, "lower_mark_eV": -5.4, "upper_mark_eV": -1.6}, "Ga 4s": {"electrons_per_atom": 1.0, "centre_eV": -8.06, "lower_mark_eV": -10.1, "upper_mark_eV": -3.9}, "Ga 4p": {"electrons_per_atom": 2.1, "centre_eV": -4.47, "lower_mark_eV": -8.0, "upper_mark_eV": -1.5}}, "states_at_the_fermi_level_per_eV_per_atom": 0.35, "mean_states_per_eV_per_atom_in_ranges_from_the_fermi_level": {"−1.5 to 0 eV": 0.29, "−0.3 to 0 eV": 0.28, "0 to 0.3 eV": 0.38, "0 to 1.5 eV": 0.52}, "shares_at_the_fermi_level_percent": {"Rh 4d": 52, "Ga 4p": 23, "Hf 5d": 10, "Ga 4s": 5, "the rest": 10}, "states_at_the_fermi_level_per_eV_per_atom_of_its_element": {"Hf 5d": 0.28, "Rh 4d": 0.36, "Ga 4s": 0.05, "Ga 4p": 0.21}}, "structure": {"cell": {"a": 4.189, "c": 6.569}, "sites": [["Hf", "1a", 0, 0, 0], ["Rh", "4i", 0, 0.5, 0.2644], ["Ga", "1b", 0, 0, 0.5], ["Ga", "1c", 0.5, 0.5, 0], ["Ga", "1d", 0.5, 0.5, 0.5]], "relaxed_in": "r²SCAN", "starting_structure": "a calculated one from the Alexandria database"}, "ground_state": {"method": "r²SCAN", "program": "our DFT code", "energy_above_hull_meV_per_atom": 2, "magnetic_order": "none"}, "notes_on_the_results": {"notes": ["Within 1.5 eV of the Fermi level the density of states, per eV and atom and averaged over about 0.1 eV, is highest (0.90) at +0.70 eV. It stays above half of that from +0.38 to +1.03 eV. Within 1.5 eV of the Fermi level it is lowest (0.21) at −0.55 eV."]}, "run_times": {"this_property": ["Our DFT code, r²SCAN single point with density of states (8 atoms, 486 k-points, 2,560-point k-mesh for the density of states): 16 s on 16 vCPUs (AMD EPYC)."]}}